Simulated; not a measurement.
{"formula": "LaBiO3", "space_group": "R-3", "property": "refractive index and optical absorption", "method": {"name": "r²SCAN by independent particles, moved to HSE06's gap, without excitons, local fields, phonons or spin–orbit coupling", "program": "dft", "known_error": "In our tests on 54 crystals with direct gaps over 1.2 eV, it missed the refractive index measured below the gap by 3% on average, while Abbe numbers were about a quarter too high, and absorption near the edge was often only half the measured."}, "notes": ["If p, d or f levels of Bi form a band edge, spin–orbit coupling mixes them, which can brighten a weak or forbidden transition, though not one that parity forbids, and can shrink the spread between polarisations. r²SCAN misplaces the f levels of La, so the transitions from or to them are unreliable.", "The onsets share the error of HSE06's gap. In our tests on 56 compounds of Tl, Pb or Bi, HSE06 without spin–orbit coupling missed the measured gap by 0.5 eV on average, and was usually too wide.", "Coordinates of k are in the reciprocal axes of the conventional cell.", "The remaining notes are on the crystal's structure and ground state.", "With spin–orbit coupling a gap in r²SCAN is usually too narrow, so it needn't be nearer the real one than the gap without."], "caution": "Some of these results are doubtful; see the notes after them.", "values": {"refractive_index_at_long_wavelengths": 2.17, "electronic_permittivity": 4.72, "refractive_index_at_589_nm": 2.24, "refractive_index_at_589_nm_by_polarisation": {"across c": 2.25, "along c": 2.21}, "birefringence_at_long_wavelengths": 0.039, "birefringence_at_589_nm": 0.047, "abbe_number": 24, "onset_of_direct_absorption_at_1_per_μm_eV": 4.41, "onset_above_band_gap_eV": 0.32, "onset_of_direct_absorption_at_10_per_μm_eV": 4.85, "direct_absorption_at_589_nm_per_μm": 0, "efficiency_of_an_ideal_solar_cell_0.5_μm_thick_by_direct_absorption_percent": 0.0}, "structure": {"cell": {"a": 6.328, "c": 14.963}, "sites": [["La", "6c", 0, 0, 0.1304], ["Bi", "6c", 0, 0, 0.3525], ["O", "18f", 0.0354, 0.2782, 0.7429]], "relaxed_in": "r²SCAN", "starting_structure": "a calculated one from the Alexandria database"}, "ground_state": {"method": "r²SCAN", "program": "dft", "energy_above_hull_meV_per_atom": 84, "magnetic_order": "none"}, "notes_on_the_results": {"notes": ["Every transition is moved up by 0.76 eV, which makes the least direct gap 4.09 eV, as in HSE06. That is also its band gap.", "The transition across r²SCAN's least direct gap, at the zone-boundary point k = (0, 0, 1.5), is forbidden or nearly so: its Kane energy 2|p|²/m is under 0.01 eV. The first transition at that point whose mean Kane energy is 1 eV or more lies 1.94 eV higher.", "Direct absorption that is under 1 per μm, but can still matter in a thick piece, begins at the least direct gap of 4.09 eV.", "Some polarisation reaches 1 per μm at 4.32 eV, and at 4.66 eV all of them do, a spread of 0.34 eV. By axis, it is first reached at 4.66 eV across c and 4.32 eV along c.", "Up to 11 eV, the mean ε₂, smoothed, has a peak of 7.8 at 6.5 eV.", "Spin–orbit coupling, which is left out, narrows the least direct gap by 0.16 eV, and may move the onsets by as much.", "The remaining notes are on the crystal's structure and ground state.", "Another structure of this formula, one built by analogy with a form of LaAsO₃, in space group P2_1/m, lies 5 meV per atom below the crystal.", "Without spin–orbit coupling, a wide gap in r²SCAN of an oxide of Bi is typically within about 10% of the measured edge of absorption."]}, "run_times": {"this_property": ["HSE06 single point with band energies (10 atoms, 3×3×3 k-mesh, bands at 3 k-points): 12 s on 16 vCPUs (AMD EPYC).", "r²SCAN single point with independent-particle optics, 2 runs (10 atoms, 98 k-points): 8 s (1 k-point for the optics, 42 empty bands) and 98 s (60 empty bands) on 4 vCPUs (AMD EPYC).", "Together these used 10 vCPU-minutes."]}}